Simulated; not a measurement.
{"formula": "KTl2NbO4", "space_group": "Pmn2_1", "property": "band gap", "method": {"name": "HSE06, without phonons or spin–orbit coupling, but for the values that name the coupling", "program": "dft", "known_error": "In our tests on 25 oxides of early transition metals to which it gave 2 to 4 eV, HSE06 missed the measured gap, mostly an edge of absorption, by 0.4 eV on average, and was usually too wide."}, "notes": ["HSE06's band edges were sought on its k-mesh, at points where the ground state's bands lie at or near their edges, and where its own levels pointed to a narrower gap. So a place that symmetry doesn't fix is usually taken from those bands, and is only rough.", "The change that spin–orbit coupling makes to the gap is from HSE06 made self-consistent with it.", "Coordinates of k are in the reciprocal axes of the conventional cell."], "structure": {"cell": {"a": 7.912, "b": 7.622, "c": 5.712}, "sites": [["K", "2a", 0, 0.1684, 0], ["Tl", "4b", 0.2601, 0.3392, 0.5018], ["Nb", "2a", 0, 0.8966, 0.4921], ["O", "2a", 0, 0.1418, 0.5216], ["O", "2a", 0, 0.8399, 0.174], ["O", "4b", 0.189, 0.8086, 0.6366]], "relaxed_in": "r²SCAN+rVV10", "starting_structure": "a calculated one from the Alexandria database"}, "values": {"band_gap_eV": 2.95, "gap_type": "indirect", "valence_top_at": "Γ", "conduction_bottom_at": "near k = (0, 0.5, 0.27)", "least_direct_gap_eV": 2.99, "least_direct_gap_at": "Γ", "band_gap_with_spin_orbit_eV": 2.85, "least_direct_gap_with_spin_orbit_eV": 2.94}, "ground_state": {"method": "r²SCAN+rVV10", "program": "dft", "energy_above_hull_meV_per_atom": 93, "band_gap_eV": 2.47, "band_gap_with_spin_orbit_eV": 2.37, "magnetic_order": "none"}, "run_times": {"this_property": ["HSE06 single point with band energies, 2 runs (16 atoms): 17 s (36 k-points, bands at 5 k-points) and 25 s (3×3×3 k-mesh, bands at 2 k-points) on 16 vCPUs.", "HSE06+SOC single point with band energies (16 atoms, 3×3×3 k-mesh, bands at 2 k-points): 68 s on 32 vCPUs (AMD EPYC).", "Together these used 47 vCPU-minutes."]}}